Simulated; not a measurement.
{"formula": "TlHCO2", "space_group": "Pnna", "property": "point defect", "of": {"defect": "Ag on Tl's site"}, "method": {"name": "r²SCAN supercell at one k-point, searched from several starting structures in PBEsol, corrected for its size, and set against HSE06's band edges", "program": "VASP 6.6.1, with our DFT code for the band edges and the permittivity, and pydefect 0.10.1 for the correction"}, "notes": ["Charges from +2 to −4 were calculated, in a supercell of 80 atoms whose images lie 11.6 Å apart. There, at one mean-value k-point, away from Γ, VASP relaxed 25 defect structures with PBEsol, and then, with r²SCAN, the best at each charge that the defect held. A relaxation stops, often at its first step in the second functional, once it is predicted to gain under 4 meV more in the first or 8 meV in the second, and that gain is counted. One that runs out of steps may have up to 50 meV left. The size correction (after Kumagai and Oba) uses a static permittivity of 7 to 23 by axis.", "The band edges are HSE06's, by our DFT code, 4.4 eV apart. Aligned by the mean electrostatic potential, HSE06's valence-band top lies 0.42 eV below r²SCAN's, and its conduction-band bottom 0.26 eV above r²SCAN's, whose gap is 3.72 eV with the supercell's settings. These values leave out spin–orbit coupling, which narrows the ground state's gap by 0.26 eV. Unless it is said below, a deep level stays put while those edges move, so its depth changes by that edge's shift.", "An electron that might trap itself beside it wasn't sought. Only the nearest neighbours are listed, so longer bonds may be left out.", "The remaining notes are on the crystal's structure and ground state.", "The gap in r²SCAN is typically 20 to 30% too narrow, by our tests.", "With spin–orbit coupling a gap in r²SCAN is usually too narrow, so it needn't be nearer the real one than the gap without."], "caution": "Some of these results are doubtful; see the notes after them.", "structure": {"cell": {"a": 6.759, "b": 7.926, "c": 5.814}, "sites": [["Tl", "4c", 0.25, 0, 0.2364], ["H", "4d", 0.6659, 0.25, 0.25], ["C", "4d", 0.8296, 0.25, 0.25], ["O", "8e", 0.0842, 0.6702, 0.592]], "relaxed_in": "r²SCAN", "starting_structure": "a calculated one from the Materials Project"}, "values": {"stable_charges": null, "transition_levels": null, "formation_energy_with_fermi_level_at_valence_band_top_eV": null, "formation_energy_with_fermi_level_in_mid_gap_eV": null}, "ground_state": {"method": "r²SCAN", "program": "our DFT code", "energy_above_hull_meV_per_atom": 106, "magnetic_order": "none"}, "notes_on_the_results": {"notes": ["The defect's levels aren't settled, since at a charge of −3 and −4 the whole cell rearranged.", "The study goes on without counting those runs of the defect, so none of the numbers below is settled. That leaves no calculated state at a charge of −3 and −4, though one there may be stable. It may lie far lower, so any formation energy below may be far too high, and any charge beyond those that were calculated is a guess. As the Fermi level rises through the gap, the defect's charge goes from +1 to 0, then −2. (+1/0) lies 1.24 eV above the valence-band top and 3.17 eV below the conduction-band bottom: its hole traps itself on a single Ag (one with 4 O neighbours). That comes from the closed shell's own orbital, counted from the band edge, which avoids the self-interaction that spreads such a carrier. This level moves with that edge, so HSE06's shift is no part of its depth. (0/−2) lies 3.53 eV above the valence-band top and 0.88 eV below the conduction-band bottom. It takes more than one electron at once (negative U), and there the charge −1 lies 0.19 eV higher.", "At a charge of 0, it has 4 O at 2.26 to 2.48 Å, where Tl had 4 O at 2.59 to 2.76 Å, and lies 0.4 Å off the site. At a charge of −2, it has 3 Tl at 2.98 to 3.32 Å, 3 H at 3.01 to 3.22 Å, 3 C at 3.17 to 3.60 Å and 5 O at 3.39 to 3.60 Å, where Tl had 7 O at 2.59 to 3.60 Å and 1 C at 3.47 Å (of which 3 O are now 3.66 to 4.00 Å away), and lies 1.2 Å off the site, and 2 Tl atoms have moved 1.1 to 1.2 Å towards the defect's site. At a charge of +1 the defect has the trapped hole. 69% of its orbital is on one Ag, with 25% in all on four O nearby. The Ag's 4 bonds to O, of 2.26 to 2.48 Å, shorten by between 0.10 and 0.29 Å. The Ag moves 0.36 Å relative to those neighbours.", "Formation energy, not settled: 1.23 eV with the Fermi level in mid-gap (−0.02 eV at the valence-band top and −0.54 eV at the conduction-band bottom), with chemical potentials, counted from the elements at 0 K, of 0.00 eV for Ag and −0.38 eV for Tl, in equilibrium with elemental Ag, elemental C, solid H₂O from the Materials Project, solid Tl₂CO₃ from the Materials Project and solid TlHCO₃ (structure by analogy). By these energies the crystal can't form from H₂ and O₂ at 1000 K and 1 bar (−0.71 eV for H and −1.10 eV for O), so, of the growths that its competing phases allow, the one that needs the least of those gases is taken, whether or not it is the best. Where the energy is below zero, the defect would form until it had moved the Fermi level. These energies put the crystal 106 meV per atom above its competing phases of other formulas, so it is taken as level with them, which narrows the chemical potentials' range or fixes them.", "At a charge of +1 the defect can capture an electron from the conduction-band bottom, which frees 3.17 eV. Its luminescence isn't settled, since its levels aren't, so these numbers are only for information. The atoms then move, by 10.6 amu^½ Å in mass-weighted distance, and give 1.29 eV to phonons, so the emission peaks at 1.87 eV. Of that relaxation, 0.40 eV is the correction for the cell's size, mostly for the ions' polarisation beyond it. The motion and its forces are only those within the cell. By the forces that set off that motion, the phonons' mean energy is 67 meV, and so the Huang–Rhys factor is 19. That makes the band 0.69 eV wide at half its height in the cold, and 0.75 eV at 300 K. The two states' parabolas cross 0.68 eV up, which is the classical barrier to capture without light. Any error in HSE06's gap passes into these energies.", "At a charge of −3 and −4 at least one starting structure didn't settle, or rearranged the whole cell, and is left out. Where Ag has a partly filled d or f shell, its levels are less sure, since r²SCAN misplaces such a shell.", "These further numbers aren't settled. States at a charge of −3 and −4 aren't counted, since the whole cell rearranged. If they are counted, then by r²SCAN's own states, at +2, +1, 0, −1, −2, −3 and −4, without the trapped one, (−2/−3) lies 0.11 eV below the conduction-band bottom, and (−3/−4) lies 0.05 eV below the conduction-band bottom.", "The remaining notes are on the crystal's structure and ground state.", "The crystal's relaxation began in space group Pna2_1 with 20 atoms in the primitive cell, and ended within 0.03 Å of the higher symmetry of space group Pnna."], "on_the_method": {"known_error": "This sort of defect wasn't checked systematically, but donors' levels deeper than 0.1 eV were 0.4 eV from measured ones on average, and anion vacancies' 0.6 eV; formation energies were 0.5 eV off for Schottky and Frenkel pairs, nearly all in halides, and a like calculation of neutral oxygen vacancies was 0.8 eV off."}}, "run_times": {"this_property": ["Our DFT code, r²SCAN single point, 2 runs (20 atoms): 9 s (36 k-points) and 17 s (120 k-points) on 4 vCPUs (AMD EPYC).", "Our DFT code, HSE06 single point (20 atoms, 24 k-points): 33 s on 16 vCPUs (AMD EPYC).", "Our DFT code, r²SCAN single point with band energies (20 atoms, 64 k-points, bands at 4 k-points): 13 s on 4 vCPUs (AMD EPYC).", "Our DFT code, r²SCAN DFPT Γ-point phonons, permittivity and Born charges with their ground state (20 atoms, 36 k-points, further k-points of its own for the field's response): 43 s on 16 vCPUs (AMD EPYC).", "pydefect, finite-size charge corrections, 35 runs: 2 to 4 s each on 4 vCPUs (AMD EPYC), summing to 1.7 min.", "Its runs, timed or not, include those on the perfect crystal, and any on an element, but not those behind its hull of competing phases."]}}